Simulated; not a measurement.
{"material": "amorphous SiO₂/largely crystalline HfO₂ with an oxide layer of Lu, at 3.6×10¹⁴ cations/cm²", "family": "thinner and thicker dipole layers between amorphous silica and largely crystalline hafnia", "design": {"dopant": "Lu", "codopant": null, "share": 50, "cations": 4}, "added_cations_1e14_per_cm2": {"Lu": 3.63}, "method": "Learned potentials made this structure. NEP89 quenched the two films, and PET-MAD relaxed them, and then, with every mass set to 25 u, melted the middle of the stack at 5000 K, held it at 3200 K for 4.5 ps, cooled it to 1400 K in 9 ps and then to 100 K, and relaxed it. r²SCAN at 500 eV (PAW, Γ point, dipole correction) then relaxed it for up to 12 steps, towards 0.12 eV/Å. Atoms tagged 0 stayed where the potentials put them, and those tagged 2 moved as one body. The undoped stacks' and crystalline oxides' values were calculated beforehand in the DFT code, with the same PAW files. A threshold shift is the vacuum step of a blank, which is the same stack with a layer of HfO₂, less this stack's. The blank's layer has as many cations as this one. What HSE06 adds to the blank is taken from a blank with eight. No cell was tested for whether bonds still join the silica to the hafnia.", "check_against_measurements": "At this dose the method failed its check. With La, Al and Y, mean shifts from the blank were 0.165 V off, where predicting no shift gives 0.166, though the three came out in the measured order. From the stack with no layer, which wasn't the check's zero, they were 0.05 V off. The measured values were interpolated or scaled from other doses, and the other elements and quantities are unchecked at this one. No measured shift was compared for Lu.", "limits": "There is no silicon channel, gate metal or fixed charge, and the layer was put at the interface by hand. The potentials have no explicit long-range electrostatics. PET-MAD's energies favour large dipoles more than r²SCAN's do, so it probably exaggerates differences between layers. The slab's free faces can set its gap. The melt's height is fixed by an assumed volume for each oxide, which the added thickness mostly repeats.", "note": "This is one small glass. Its step scatters from glass to glass by 0.6 to 1.2 V, depending on the layer, so only the mean of many is a prediction. A state's shares are as the DFT code divides it among the atoms, and another division would give other shares.", "zero_of_the_shifts": "The blank only adds HfO₂ to HfO₂, which should shift nothing, yet its vacuum step lies 0.21 ± 0.05 V from that of the stack with no layer, for an unknown cause. So the zero of these shifts is unsure by about that much, and those from the blank were mostly more negative than the measured ones. This layer's mean shift is negative from the blank and positive from the stack with no layer, so the calculation doesn't show which way it moves a threshold.", "threshold_shift_of_all_cells_V": {"mean": -0.047, "standard_error": 0.087, "cells": 128, "mean_from_the_stack_with_no_layer": 0.166}, "r2SCAN": {"vacuum_step_hafnia_less_silica_eV": -1.35, "slab_gap_eV": 4.312, "highest_filled_state_shares": {"O": 0.93, "Si": 0.03, "Hf": 0.0, "Lu": 0.05}, "lowest_empty_state_shares": {"O": 0.39, "Si": 0.0, "Hf": 0.6, "Lu": 0.0}, "threshold_shift_V": 0.162, "largest_force_left_eV_per_angstrom": 0.07, "dopants": {"Lu": {"effective_coordination_number": 4.66, "oxygen_bond_angstrom": 2.168, "share_of_its_oxygens_on_Si": 0.53, "share_of_its_oxygens_on_Hf": 0.71}}, "Si_O_Si_bridges": 41, "oxygens_on_one_Si": 14, "O_O_bonds": 0}, "structure_from_the_learned_potentials": {"cell_angstrom": [10.5, 10.5, 28.0], "elements": "O O O O O O Si O O O O O Si Si O O Si O O Si O O Si Si O O O Si O Si Si O O O O O Si O O O Si O O Si Si Si O Si Si Si Si Si O O Si Si O O O O O Si O O Si O O O O O O O Hf O Hf Hf O Hf Hf Hf O Hf O O O O O O O Hf Hf O Hf Hf O O O O Hf O O O Hf O O O O Hf O O O O O Hf O O O Hf Hf Hf O Hf O O O Hf Hf O O O O O O O O O O Hf Hf O O O Hf O O Lu O Lu Lu O O O O Lu", "tags": "1101110100001111010000111111010101100110101000101111100111111001100000012111212122221221212121112122112121121112211121111222212211221222212111221111111111", "positions_angstrom": [[8.929, 4.105, 10.851], [0.647, 2.517, 14.843], [5.738, 10.232, 6.336], [3.619, 6.722, 14.167], [2.637, 4.209, 13.477], [3.99, 0.497, 10.918], [6.43, 6.566, 7.564], [2.705, 8.218, 11.581], [1.25, 0.537, 7.449], [0.655, 1.933, 5.328], [3.642, 8.702, 6.774], [6.142, 5.999, 9.086], [6.391, 0.771, 15.374], [5.172, 6.907, 10.054], [10.05, 1.344, 9.139], [7.811, 0.681, 14.463], [0.728, 7.141, 7.965], [2.257, 1.871, 9.454], [9.621, 7.134, 5.418], [8.644, 1.46, 8.303], [10.139, 5.967, 7.722], [3.02, 0.403, 5.656], [3.911, 5.159, 14.072], [8.314, 0.623, 12.881], [6.532, 7.574, 13.485], [7.941, 1.882, 11.949], [0.218, 8.803, 11.608], [2.15, 3.678, 11.949], [0.461, 9.756, 5.223], [6.346, 8.722, 12.322], [0.999, 1.764, 8.485], [4.593, 5.829, 11.068], [2.16, 6.698, 7.312], [0.997, 7.374, 9.537], [6.281, 3.667, 10.98], [4.944, 6.432, 6.849], [1.363, 0.512, 5.832], [7.723, 2.381, 9.28], [7.548, 9.828, 12.212], [7.773, 0.113, 8.077], [3.148, 0.482, 9.575], [8.379, 9.39, 5.906], [9.674, 6.432, 11.875], [7.14, 9.61, 6.963], [4.124, 10.233, 6.713], [3.674, 7.267, 7.484], [5.131, 4.587, 13.151], [10.28, 2.947, 6.313], [1.496, 8.504, 10.577], [10.221, 7.717, 12.733], [0.773, 1.555, 13.554], [7.744, 3.001, 10.77], [10.015, 4.202, 13.236], [0.056, 8.493, 7.369], [9.87, 8.713, 5.916], [4.96, 4.342, 11.554], [1.086, 4.656, 11.231], [1.948, 9.845, 9.746], [10.437, 4.031, 17.226], [1.394, 2.263, 12.214], [4.26, 4.47, 15.495], [9.252, 5.818, 6.366], [8.962, 2.128, 6.851], [5.961, 8.087, 10.875], [10.027, 4.854, 11.784], [9.746, 4.379, 5.722], [3.961, 7.389, 9.08], [6.796, 8.162, 7.627], [7.65, 5.815, 6.771], [4.055, 0.388, 8.207], [0.745, 3.134, 7.629], [0.38, 9.19, 15.949], [5.252, 6.603, 21.247], [6.506, 4.145, 17.713], [0.087, 2.51, 18.57], [10.41, 4.406, 15.189], [5.252, 2.719, 22.72], [7.317, 8.353, 18.589], [3.502, 4.015, 22.35], [4.863, 8.24, 14.887], [1.752, 2.72, 22.722], [7.003, 9.266, 22.348], [0.002, 0.237, 20.962], [7.002, 2.766, 20.766], [1.76, 1.367, 19.119], [5.255, 7.972, 22.718], [5.252, 10.412, 22.772], [3.13, 1.842, 16.843], [3.5, 2.765, 20.765], [1.653, 7.552, 15.497], [3.502, 9.266, 22.348], [8.738, 5.466, 15.306], [7.0, 4.016, 22.35], [1.673, 5.354, 17.744], [1.588, 3.847, 19.06], [7.106, 1.252, 16.789], [3.502, 0.238, 20.958], [1.589, 5.379, 15.633], [8.75, 6.602, 21.248], [0.006, 8.016, 20.762], [5.404, 9.131, 18.42], [8.723, 1.908, 19.109], [0.002, 9.263, 22.349], [5.958, 6.81, 15.896], [3.503, 5.488, 20.961], [9.083, 8.208, 13.781], [5.148, 1.739, 19.091], [1.752, 6.602, 21.246], [3.591, 4.481, 17.951], [0.938, 7.282, 13.706], [5.94, 9.748, 15.601], [8.753, 7.971, 22.719], [8.752, 10.412, 22.777], [5.144, 5.504, 17.24], [0.006, 1.12, 17.112], [3.338, 6.948, 17.035], [0.003, 2.763, 20.768], [7.897, 7.15, 15.014], [0.059, 8.152, 18.643], [6.9, 2.42, 18.47], [8.974, 9.552, 18.529], [5.253, 1.352, 21.247], [3.503, 8.015, 20.763], [1.752, 5.161, 22.773], [5.252, 5.162, 22.775], [3.302, 2.651, 18.698], [1.752, 1.352, 21.25], [8.754, 2.721, 22.723], [0.404, 6.938, 17.11], [5.276, 6.628, 18.979], [8.748, 5.162, 22.776], [7.001, 5.488, 20.96], [1.749, 6.781, 19.207], [7.006, 8.016, 20.762], [1.752, 7.97, 22.717], [7.005, 0.24, 20.96], [1.753, 10.411, 22.775], [3.702, 8.159, 18.659], [0.001, 4.016, 22.352], [8.017, 8.286, 16.632], [2.103, 0.701, 14.047], [8.782, 7.004, 19.116], [8.754, 1.353, 21.251], [10.5, 5.488, 20.962], [5.279, 1.658, 14.679], [3.162, 9.997, 12.5], [3.6, 3.488, 11.252], [3.434, 2.494, 14.937], [1.833, 0.104, 16.68], [1.958, 9.194, 18.287], [5.028, 9.362, 13.083], [9.946, 0.683, 13.151], [3.075, 9.063, 15.35], [9.078, 10.255, 16.399]]}, "structure_after_r2SCAN": {"cell_angstrom": [10.5, 10.5, 28.0], "elements": "O O O O O O Si O O O O O Si Si O O Si O O Si O O Si Si O O O Si O Si Si O O O O O Si O O O Si O O Si Si Si O Si Si Si Si Si O O Si Si O O O O O Si O O Si O O O O O O O Hf O Hf Hf O Hf Hf Hf O Hf O O O O O O O Hf Hf O Hf Hf O O O O Hf O O O Hf O O O O Hf O O O O O Hf O O O Hf Hf Hf O Hf O O O Hf Hf O O O O O O O O O O Hf Hf O O O Hf O O Lu O Lu Lu O O O O Lu", "tags": "1101110100001111010000111111010101100110101000101111100111111001100000012111212122221221212121112122112121121112211121111222212211221222212111221111111111", "positions_angstrom": [[8.936, 3.919, 10.988], [0.776, 2.081, 14.871], [5.738, 10.232, 6.336], [3.588, 6.339, 14.384], [2.685, 3.838, 13.537], [4.139, 0.475, 10.861], [6.43, 6.566, 7.564], [2.742, 7.979, 11.591], [1.25, 0.537, 7.449], [0.655, 1.933, 5.328], [3.642, 8.702, 6.774], [6.142, 5.999, 9.086], [6.458, 0.364, 15.432], [5.125, 6.814, 10.068], [10.054, 1.337, 9.132], [7.801, 0.555, 14.459], [0.728, 7.141, 7.965], [2.252, 1.819, 9.467], [9.621, 7.134, 5.418], [8.644, 1.46, 8.303], [10.139, 5.967, 7.722], [3.02, 0.403, 5.656], [3.918, 4.78, 14.164], [8.293, 0.414, 12.896], [6.562, 7.224, 13.499], [7.895, 1.636, 11.916], [0.241, 8.536, 11.784], [2.181, 3.4, 12.001], [0.461, 9.756, 5.223], [6.352, 8.444, 12.43], [0.999, 1.764, 8.485], [4.554, 5.667, 11.01], [2.16, 6.698, 7.312], [0.96, 7.372, 9.539], [6.292, 3.549, 11.03], [4.944, 6.432, 6.849], [1.363, 0.512, 5.832], [7.72, 2.353, 9.288], [7.542, 9.562, 12.326], [7.773, 0.113, 8.077], [3.178, 0.458, 9.599], [8.379, 9.39, 5.906], [9.713, 6.157, 12.134], [7.14, 9.61, 6.963], [4.124, 10.233, 6.713], [3.674, 7.267, 7.484], [5.143, 4.467, 13.155], [10.28, 2.947, 6.313], [1.485, 8.367, 10.686], [10.274, 7.466, 12.949], [0.822, 1.174, 13.527], [7.734, 2.848, 10.823], [10.081, 3.81, 13.344], [0.056, 8.493, 7.369], [9.87, 8.713, 5.916], [4.951, 4.214, 11.564], [1.095, 4.402, 11.345], [1.993, 9.814, 10.006], [10.461, 3.428, 17.326], [1.47, 1.952, 12.225], [4.307, 3.985, 15.52], [9.252, 5.818, 6.366], [8.962, 2.128, 6.851], [5.915, 7.943, 10.946], [10.059, 4.582, 11.948], [9.746, 4.379, 5.722], [3.961, 7.389, 9.08], [6.796, 8.162, 7.627], [7.65, 5.815, 6.771], [4.055, 0.388, 8.207], [0.745, 3.134, 7.629], [0.436, 8.579, 16.334], [5.284, 5.892, 21.347], [6.53, 3.569, 17.804], [0.097, 1.903, 18.662], [10.387, 3.91, 15.322], [5.283, 2.007, 22.82], [7.366, 7.696, 18.72], [3.533, 3.304, 22.45], [4.888, 7.885, 14.992], [1.784, 2.008, 22.823], [7.034, 8.555, 22.448], [0.034, -0.475, 21.062], [7.033, 2.054, 20.866], [1.79, 0.701, 19.18], [5.286, 7.26, 22.818], [5.283, 9.7, 22.872], [3.089, 1.278, 16.938], [3.531, 2.053, 20.865], [1.737, 7.016, 15.695], [3.533, 8.554, 22.448], [8.728, 5.027, 15.339], [7.031, 3.304, 22.45], [1.738, 4.706, 17.834], [1.65, 3.193, 19.159], [7.153, 0.758, 16.882], [3.533, -0.474, 21.058], [1.599, 4.822, 15.687], [8.781, 5.89, 21.348], [0.037, 7.304, 20.862], [5.438, 8.47, 18.522], [8.746, 1.286, 19.21], [0.034, 8.552, 22.449], [5.917, 6.363, 15.948], [3.534, 4.776, 21.061], [9.127, 7.938, 14.022], [5.192, 1.105, 19.18], [1.783, 5.89, 21.346], [3.669, 3.817, 17.993], [1.009, 7.033, 13.89], [6.246, 9.26, 15.568], [8.784, 7.259, 22.819], [8.783, 9.701, 22.877], [5.175, 4.917, 17.274], [-0.007, 0.556, 17.191], [3.309, 6.25, 17.209], [0.034, 2.052, 20.868], [7.87, 6.7, 15.06], [0.086, 7.485, 18.733], [6.929, 1.847, 18.588], [8.985, 8.918, 18.678], [5.284, 0.641, 21.347], [3.534, 7.303, 20.863], [1.783, 4.45, 22.873], [5.283, 4.45, 22.875], [3.354, 2.03, 18.793], [1.783, 0.64, 21.35], [8.785, 2.009, 22.823], [0.442, 6.269, 17.218], [5.28, 5.952, 19.08], [8.78, 4.45, 22.876], [7.032, 4.776, 21.06], [1.733, 6.059, 19.322], [7.037, 7.304, 20.862], [1.783, 7.258, 22.817], [7.036, -0.472, 21.06], [1.784, 9.699, 22.875], [3.753, 7.485, 18.785], [0.032, 3.304, 22.452], [8.065, 7.643, 16.78], [2.119, 0.237, 13.935], [8.812, 6.332, 19.223], [8.785, 0.641, 21.351], [10.531, 4.776, 21.062], [5.183, 1.144, 14.887], [3.286, 9.83, 12.337], [3.618, 3.322, 11.262], [3.314, 2.018, 15.05], [1.866, -0.494, 17.103], [1.979, 8.508, 18.611], [5.006, 9.038, 13.198], [9.93, 0.434, 13.11], [3.192, 8.571, 15.832], [9.077, 9.625, 16.531]]}, "run_times": ["melt and quench of 2 cells with the learned potential PET-MAD, 64 runs (154 atoms): 1,735 to 4,875 s each on 4 vCPUs (AMD EPYC, Intel Xeon).", "r²SCAN relaxation, 128 runs (154 atoms): 93 to 988 s each on 16 vCPUs (AMD EPYC, Intel Xeon).", "HSE06 single point, 4 runs (154 atoms): 385 to 633 s each on 16 vCPUs (AMD EPYC, Intel Xeon)."]}